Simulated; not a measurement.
{"formula": "CaMgIn2", "space_group": "Pnma", "property": "plasma frequency and Fermi velocity", "method": {"name": "r²SCAN", "program": "The DFT code and BoltzTraP2 26.3.1", "known_error": "In our tests on 28 metals, its plasma frequencies missed the measured ones by 13% in the median and were mostly too high, most of all in the magnets Fe and FeSn, at 1.7 and 2.6 times the measured."}, "notes": ["BoltzTraP2 interpolated the bands from 625 irreducible k-points. The sums over the Fermi surface are at 300 K, without spin–orbit coupling. The plasma frequency is Drude's, unscreened. All electrons are taken to have one mean free path λ, which isn't calculated. Correlations that make electrons heavier are left out."], "values": {"plasma_frequency_eV": 2.94, "rms_fermi_velocity_1e5_m_per_s": 4.9, "resistivity_times_mean_free_path_1e-16_ohm_m2": 29.9, "lowest_plasma_frequency_eV": 2.49, "highest_plasma_frequency_eV": 3.36, "resistivity_times_mean_free_path_along_best_axis_1e-16_ohm_m2": 24.7, "resistivity_times_mean_free_path_along_worst_axis_1e-16_ohm_m2": 37.0}, "structure": {"cell": {"a": 7.722, "b": 4.75, "c": 11.337}, "sites": [["Ca", "4c", 0.2149, 0.25, 0.1769], ["Mg", "4c", 0.4515, 0.25, 0.9053], ["In", "4c", 0.0699, 0.25, 0.8423], ["In", "4c", 0.2878, 0.25, 0.4675]], "relaxed_in": "r²SCAN", "starting_structure": "a calculated one from the Alexandria database"}, "ground_state": {"method": "r²SCAN", "program": "dft", "energy_above_hull_meV_per_atom": 27, "magnetic_order": "none"}, "notes_on_the_results": {"notes": ["The plasma frequency is 3.36 eV along a, 2.89 along b and 2.49 along c, with a root mean square of 2.94. On their own k-mesh, these sums have 0.36 states per eV and atom at the Fermi level.", "The resistivity times λ is 24.7 × 10⁻¹⁶ Ω m² along a, 30.5 along b and 37.0 along c, with a harmonic mean of 29.9."]}, "run_times": {"this_property": ["r²SCAN single point with band energies, 7 runs (16 atoms, 120 k-points): from 12 s (bands at 40 k-points) to 43 s (bands at 625 k-points) on 16 vCPUs (AMD EPYC), summing to 3.4 min.", "BoltzTraP2, band interpolation and Boltzmann transport, 4 runs (16 atoms, 9 bands): from 4 s (40 irreducible k-points) to 6 s (625 irreducible k-points) on 4 vCPUs (AMD EPYC), summing to 19 s.", "Together these used 55 vCPU-minutes."]}}